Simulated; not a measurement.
{"formula": "PrCr2Si2C", "space_group": "P4/mmm", "property": "magnetic moments under pressure", "method": {"name": "r²SCAN, from cells of slightly less and more volume with the shape and atoms relaxed, at 0 K", "program": "our DFT code", "known_error": "In our tests of r²SCAN on three strongly magnetic metals, the net moment's fall with pressure was within 12% of the measured one in two of them, but three times too small in YFe₂, and in 29 crystals whose d ln m/d ln V was 1 or more, another meta-GGA found no magnetic order in half, and typically differed by a factor of two in the rest; none of those tests used our PAW files with 4f in the core."}, "notes": ["r²SCAN can give V, Cr or Mn moments that are too large, or that the real metal lacks, and may then make it far too soft. In one test, on ten metals in which a third or more of the atoms were of those elements and had at least 1 μB, three bulk moduli were 24 to 43% below the measured ones, and the rest within 18%.", "The remaining notes are on the crystal's structure and ground state.", "Pr is calculated as trivalent, with its 4f electrons held in the core, so their moment and levels are left out. Its PAW file is pslibrary's, regenerated with an added f projector that was set by agreement with VASP.", "r²SCAN puts the magnetic metals Cr, Fe and Co too low in energy beside many of their compounds, so one that has been made can seem unstable, most of all where that element is among its competing phases.", "r²SCAN can give a metal moments that are too large, or that the real one lacks, and can choose the wrong order."], "structure": {"cell": {"a": 3.997, "c": 5.521}, "sites": [["Pr", "1a", 0, 0, 0], ["Cr", "2e", 0, 0.5, 0.5], ["Si", "2h", 0.5, 0.5, 0.2259], ["C", "1b", 0, 0, 0.5]], "relaxed_in": "r²SCAN", "starting_structure": "a calculated one from the Materials Project"}, "values": {"log_moment_slope_with_log_volume": 1.79, "hydrostatic_bulk_modulus_GPa": 143}, "ground_state": {"method": "r²SCAN", "program": "our DFT code", "energy_above_hull_meV_per_atom": 34, "magnetic_order_without_4f_moments": "antiferromagnetic"}, "notes_on_the_results": {"notes": ["With 2% less and more volume (steps of 0.02 in ln V), and the shape and atoms relaxed, in the same magnetic order, the pressure changes by +2.98 and −2.73 GPa, which is a bulk modulus of 143 GPa. Each 1% of volume changes a by 0.27% and c by 0.45%.", "The integral of the spin density's size, which is 0.73 μB per atom, changes by −3.66% when squeezed and by +3.51% when stretched, so d ln m/d ln V is 1.79."]}, "run_times": {"this_property": ["Our DFT code, r²SCAN relaxation in a fixed cell, 5 runs (12 atoms, 486 k-points, spin-polarised): from 15 s (1 step) to 22 s (2 steps) on 16 vCPUs (AMD EPYC), summing to 91 s."]}}